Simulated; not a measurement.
{"formula": "ZrCoNiSi2", "space_group": "I-4m2", "property": "orbital make-up of the electronic states", "method": {"name": "r²SCAN, with Löwdin's projections of the states", "program": "our DFT code", "known_error": "In our tests on 61 crystals, our DFT code and VASP agreed within 0.05 eV on a centre and 1 point on a share nine times in ten, but another choice of orbitals often changes a share by 10 to 60% of itself, and typically moves a centre by 0.1 eV, or by 0.3 for an early metal's d and 0.7 for a metal's p."}, "notes": ["Our DFT code projects the states on free atoms' orbitals, made orthogonal by Löwdin's method, and our own script averages over energy, so counts and shares are approximate.", "A shell's centre is the mean energy of the middle 80% of its filled states, over all its element's atoms, and its marks are the means around their 10% and 90% points. Its count includes its share of the bonds, so a formally empty shell has one too.", "Energies are from the Fermi level, and states are counted down to −12 eV, or −17 for Zr 4d and Si 3p. A shell may have gaps between its marks, so its centre is a mean and needn't be a level. Weight in a distant band can pull a mark far out, and the centre too.", "Densities of states are of both spins, and are converged to about 5%, except beside narrow peaks and in dips. Those at the Fermi level are averaged over about 0.1 eV, so beside a steep edge they take in its tail.", "The rest of the states lies in shells that aren't named, such as most elements' outer s, or in no orbital, as between the atoms. Most metals' empty p shells aren't projected on, so their neighbours' counts and shares take in part of that weight.", "The remaining notes are on the crystal's structure and ground state.", "r²SCAN can give a metal moments that are too large, or that the real one lacks, and can choose the wrong order."], "values": {"filled_shells": {"Zr 4d": {"electrons_per_atom": 3.1, "centre_eV": -2.66, "lower_mark_eV": -7.2, "upper_mark_eV": -0.5}, "Co 3d": {"electrons_per_atom": 8.0, "centre_eV": -2.26, "lower_mark_eV": -4.3, "upper_mark_eV": -0.8}, "Ni 3d": {"electrons_per_atom": 8.9, "centre_eV": -2.71, "lower_mark_eV": -4.4, "upper_mark_eV": -1.2}, "Si 3p": {"electrons_per_atom": 3.1, "centre_eV": -4.15, "lower_mark_eV": -7.2, "upper_mark_eV": -1.6}}, "states_at_the_fermi_level_per_eV_per_atom": 0.36, "mean_states_per_eV_per_atom_in_ranges_from_the_fermi_level": {"−1.5 to 0 eV": 0.76, "−0.3 to 0 eV": 0.41, "0 to 0.3 eV": 0.34, "0 to 1.5 eV": 0.4}, "shares_at_the_fermi_level_percent": {"Zr 4d": 33, "Co 3d": 30, "Ni 3d": 15, "Si 3p": 13, "the rest": 9}, "states_at_the_fermi_level_per_eV_per_atom_of_its_element": {"Zr 4d": 0.59, "Co 3d": 0.54, "Ni 3d": 0.27, "Si 3p": 0.12}}, "structure": {"cell": {"a": 3.759, "c": 9.598}, "sites": [["Zr", "2a", 0, 0, 0], ["Co", "2c", 0, 0.5, 0.25], ["Ni", "2d", 0, 0.5, 0.75], ["Si", "4e", 0, 0, 0.3778]], "relaxed_in": "r²SCAN", "starting_structure": "a calculated one from the Alexandria database"}, "ground_state": {"method": "r²SCAN", "program": "our DFT code", "energy_above_hull_meV_per_atom": 0, "magnetic_order": "antiferromagnetic"}, "notes_on_the_results": {"notes": ["Within 1.5 eV of the Fermi level the density of states, per eV and atom and averaged over about 0.1 eV, is highest (1.31) at −1.25 eV. Within 1.5 eV of the Fermi level it is lowest (0.17) at the upper end of that range."]}, "run_times": {"this_property": ["Our DFT code, r²SCAN single point with density of states (20 atoms, 300 k-points, 1,296-point k-mesh for the density of states, spin-polarised): 2.1 min on 16 vCPUs (AMD EPYC)."]}}